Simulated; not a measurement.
{"formula": "RuIn3", "space_group": "P4_2/mnm", "property": "the elastic constants, and the bulk, shear and Young's moduli, in a hybrid", "method": {"name": "small strains in a hybrid, starting from the crystal as relaxed in PBE0", "program": "dft", "run_in": "PBE0", "as_run": ["The DFT code strained the relaxed crystal in PBE0. Its stresses are corrected for a coarse k-mesh by runs of r²SCAN."], "in_general": "The crystal is strained slightly along each independent direction, in the hybrid that relaxed it and its own magnetic order. Each cell's atoms are relaxed on a coarse k-mesh, and r²SCAN's change of stress on a fine one corrects for that, except in a magnetic or correlated insulator, or where a strain nearly closes r²SCAN's gap. The moduli are Hill's means at 0 K. The DFT code relaxes the crystal and each strained cell's atoms, and gives the stresses. Our own scripts combine them and fit the constants."}, "notes": ["The DFT code strained the relaxed crystal in PBE0. Its stresses are corrected for a coarse k-mesh by runs of r²SCAN."], "values": {"bulk_modulus_in_GPa": 98, "shear_modulus_in_GPa": 59, "Young's_modulus_in_GPa": 147}, "structure": {"cell": {"a": 7.005, "c": 7.266}, "sites": [["Ru", "4f", 0.1557, 0.1557, 0], ["In", "4c", 0, 0.5, 0], ["In", "8j", 0.345, 0.345, 0.2632]], "relaxed_in": "PBE0", "starting_structure": "a calculated one from the Materials Project"}, "notes_on_the_results": {"notes": ["Elastic constants in GPa (atoms relaxed under strains of about 1%, x along a and y in the plane of a and b): C₁₁ = 176, C₁₂ = 62.7, C₁₃ = 71.3, C₃₃ = 127, C₄₄ = 73.0, C₆₆ = 68.3.", "A polycrystal, by Hill's mean: bulk modulus 97.9 GPa, shear modulus 58.6 GPa, Young's modulus 147 GPa, Poisson's ratio 0.25.", "Held at PBE0's lattice and not its own, and with its atoms relaxed, r²SCAN gives a bulk modulus of 98.6 GPa and a shear modulus of 54.8 GPa."]}, "run_times": {"this_calculation": ["r²SCAN relaxation in a fixed cell for the elastic constants, 5 runs (16 atoms, 150 k-points): from 14 s (3 steps) to 34 s (4 steps) on 16 vCPUs, summing to 1.8 min.", "PBE0 relaxation in a fixed cell for the elastic constants, 4 runs (16 atoms, 8 k-points): from 22 s to 79 s (both of those: 4 steps) on 16 vCPUs, summing to 3.2 min.", "r²SCAN single point for the elastic constants, 6 runs (16 atoms): from 5 s (8 k-points) to 18 s (150 k-points) on 4 vCPUs (AMD EPYC), summing to 55 s.", "r²SCAN single point for the elastic constants, 2 runs (16 atoms, 150 k-points): 8 to 16 s each on 16 vCPUs.", "Together these used 90 vCPU-minutes."]}}